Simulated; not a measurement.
{"formula": "Fe3SnGe", "space_group": "R-3m", "property": "magnetocrystalline anisotropy and orbital moments", "method": {"name": "r²SCAN with spin–orbit coupling, in the projected form, by second variation, summed by tetrahedra, without the spins' canting", "program": "dft", "known_error": "On 20 ferromagnetic metals in our tests, given their measured structures and orders, it had the measured easy direction for 16 and the anisotropy constant within a factor of two for 10, but another order can reverse its sign. r²SCAN has no unique form for spins that can tilt. On 60 random magnets with small cells, in the DFT code but with smearing, older PAW data and coarser k-meshes, the spin–orbit part in its multicollinear form, which we trust less, differed from the projected form's by a median of 21%, and had the other sign for 6."}, "notes": ["The anisotropy field is 2K/M, the magnetic hardness is √(K/μ₀M²), and the bound on the energy product is for a coercivity as large as that field.", "The anisotropy is for 0 K, and includes the dipolar energy. We haven't tested the orbital moments against measurements.", "The remaining notes are on the crystal's structure and ground state.", "r²SCAN puts the magnetic metals Cr, Fe and Co too low in energy beside many of their compounds, so one that has been made can seem unstable, most of all where that element is among its competing phases. r²SCAN puts grey tin, the reference for Sn, about 0.1 eV per atom too far below white tin, the metal (against the real difference in Mehl et al., arXiv:2010.07168). So a metal's formation energy can be about 0.1 eV too high for each Sn atom, as our fit to measured intermetallics also finds, with a wide scatter. That changes its energy above the hull only where elemental Sn is a competing phase.", "r²SCAN can give a metal moments that are too large, or that the real one lacks, and can choose the wrong order."], "values": {"anisotropy_constant_MJ_per_m3": 0.65, "anisotropy_energy_meV_per_magnetic_atom": 0.1, "easy_axis": "c", "direction_is_clear_of_the_k_point_error": true, "anisotropy_field_T": 1.5, "magnetic_hardness_parameter": 0.82, "bound_on_the_energy_product_kJ_per_m3": 239, "spin_magnetisation_T": 1.1, "orbital_moments_μB": {"spins along c": {"Fe": 0.057, "Sn": 0.005}, "spins along a": {"Fe": 0.062, "Sn": -0.001}}}, "structure": {"cell": {"a": 5.101, "c": 20.355}, "sites": [["Fe", "18h", 0.1634, 0.8366, 0.4462], ["Sn", "6c", 0, 0, 0.3317], ["Ge", "6c", 0, 0, 0.116]], "relaxed_in": "r²SCAN", "starting_structure": "a calculated one, made by putting other elements into a structure from the Materials Project or the Crystallography Open Database and relaxing it with the learned potential PET-OMat"}, "ground_state": {"method": "r²SCAN", "program": "dft", "energy_above_hull_meV_per_atom": 66, "magnetic_order": "ferromagnetic"}, "notes_on_the_results": {"notes": ["Spin–orbit coupling is added to the collinear state by second variation. In r²SCAN the spin moments within atomic spheres are Fe 2.59, Sn −0.07, Ge −0.16 μB.", "The easy axis is c. Spins at right angles to it, along a, cost 0.103 meV per magnetic atom more, so K = 0.65 MJ/m³, to within about 0.05 from the k-points and how they are summed.", "In meV per magnetic atom, the energy along a less that along c is made of +0.126 from spin–orbit coupling in second variation with smearing, +0.016 from removing the smearing and −0.040 from the dipolar fields between the atoms (without a sample's shape). Half the change in each element's spin–orbit energy is Fe +0.079, Sn +0.025, Ge +0.018. That splits what two elements cause together equally between them, and would add up to the first part if second order were exact.", "Orbital moments are means over a site's atoms, projected on orthogonalised (Löwdin) atomic orbitals, in second variation, and positive where parallel to the atom's spin.", "The dipolar part is summed over the spin density of the run without spin–orbit coupling. It leaves out each atom's field on itself, taking an atom to be all the points that lie nearest to it. With touching spheres as the atoms, it would be −0.039 meV per magnetic atom, in place of −0.040.", "In its projected form, r²SCAN sees the spin density only along the direction that is being tested, so a tilt of the spins away from that direction has no exchange field. Symmetry lets the spins cant when they lie along some of these directions. The projected form leaves out the energy of that canting, which can exceed the whole anisotropy, and reverse its sign.", "The finest k-mesh has 2,560 points. The directions' energies are summed on it by tetrahedra, which have no smearing but converge more slowly with the k-mesh. The density, the spin and orbital moments and the elements' shares have a Gaussian smearing of 0.1 eV. The PAW data and the cutoff, of 561 eV, are the defaults of the DFT code."]}, "run_times": {"this_property": ["r²SCAN single point (10 atoms, 320 k-points, spin-polarised): 26 s on 4 vCPUs (Intel Xeon).", "NumPy and SciPy, dipolar sum over the spin density: 6 s on 4 vCPUs (Intel Xeon).", "r²SCAN single point with force-theorem magnetic anisotropy, continued from the converged state (10 atoms, 320 k-points, 2,560-point k-mesh for the non-self-consistent bands, spin-polarised): 5.1 min on 4 vCPUs (Intel Xeon).", "Together these used 23 vCPU-minutes."]}}